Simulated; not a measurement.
{"formula": "In2SnSe5", "space_group": "P1", "property": "Pockels effect", "method": {"name": "r²SCAN perturbation theory for χ⁽²⁾, the Raman tensors and the Born charges, and r²SCAN+rVV10 finite displacements for the vibrations at Γ, in a clamped cell at 0 K and at low optical frequency", "program": "The DFT code, with our own scripts for combining those by Veithen, Gonze and Ghosez's formula", "known_error": "In our tests on three crystals whose gaps in r²SCAN are under 1.5 eV, CdSe's r was 0.9 times the measured one, GaAs's 1.4 times, and CuCl's had the wrong sign."}, "notes": ["r is in Voigt's notation, with x along a and y in the plane of a and b. Symmetry gives the entries that aren't listed, and all change sign in the inverted crystal.", "Each largest value is over all polarisations of the light and directions of the field. The field's sense, which isn't given, is the one that makes r positive, and its parts' signs follow that.", "A field E changes the refractive index n by −n³rE/2.", "A direction in square brackets is a lattice vector's.", "The electrons' and the ions' parts are given for the six largest entries only.", "Where a cation has a lone pair, as Pb, Bi and Sn can, r²SCAN can greatly overstate the polar distortion, as it did in PbTiO₃ and Sn₂P₂S₆.", "The values leave out spin–orbit coupling.", "The remaining notes are on the crystal's structure and ground state.", "The gap in r²SCAN+rVV10 is typically 20 to 30% too narrow, by our tests."], "values": {"largest_r_pm_per_V": 14.6, "largest_n3r_pm_per_V": 265, "largest_n3r_over_the_permittivity_along_the_field_pm_per_V": 24.3, "of_the_largest_r": {"light_polarised": "at θ = 45° from z and φ = −142° from x", "field": "at θ = 50° from z and φ = −151° from x", "electrons_part_pm_per_V": 9.58, "ions_part_pm_per_V": 4.98, "clamped_permittivity_along_the_field": 11.9, "vibrations_that_give_most": [{"frequency_cm-1": 50, "part_pm_per_V": 4.41, "kinetic_energy": "87% on Se"}, {"frequency_cm-1": 148, "part_pm_per_V": 1.11, "kinetic_energy": "75% on Se and 23% on In"}]}, "of_the_largest_n3r_over_the_permittivity": {"light_polarised": "along [1 1 −1]", "field": "at θ = 31° from z and φ = −173° from x", "refractive_index": 2.638, "r_pm_per_V": 13.5, "electrons_part_pm_per_V": 8.73, "ions_part_pm_per_V": 4.73, "clamped_permittivity_along_the_field": 10.2, "vibrations_that_give_most": [{"frequency_cm-1": 50, "part_pm_per_V": 2.85, "kinetic_energy": "87% on Se"}]}, "r_pm_per_V": {"r22": 6.96, "r13": 6.22, "r51": 6.08, "r32": -4.94, "r31": -4.43, "r43": -4.42, "r61": -4.23, "r11": 3.96, "r53": -3.53, "r23": 3.38, "r41": 3.32, "r52": 3.18, "r63": 2.06, "r42": 1.71, "r62": -1.45, "r33": 0.53, "r21": 0.5, "r12": 0.02}, "electrons_parts_pm_per_V": {"r22": 3.34, "r13": 3.13, "r51": 3.07, "r32": -2.63, "r31": -3.27, "r43": -3.09}, "ions_parts_pm_per_V": {"r22": 3.62, "r13": 3.1, "r51": 3.01, "r32": -2.31, "r31": -1.15, "r43": -1.33}, "refractive_indices_for_light_polarised": {"at θ = 65° from z and φ = 96° from x": 2.334, "at θ = 32° from z and φ = −124° from x": 2.62, "at θ = 72° from z and φ = −3° from x": 2.753}}, "structure": {"cell": {"a": 6.569, "b": 6.496, "c": 6.997, "alpha": 70.4, "beta": 70.43, "gamma": 69.76}, "sites": [["In", "1a", 0, 0, 0], ["In", "1a", 0.4419, 0.3858, 0.8248], ["Sn", "1a", 1.0078, 0.5874, 0.5747], ["Se", "1a", 0.0105, 0.6144, 0.9385], ["Se", "1a", 0.2162, 0.8541, 0.2907], ["Se", "1a", 0.2765, 0.1749, 0.6564], ["Se", "1a", 0.6005, 0.213, 0.1382], ["Se", "1a", 0.6604, 0.6114, 0.4888]], "relaxed_in": "r²SCAN+rVV10", "starting_structure": "a calculated one from the Alexandria database"}, "ground_state": {"method": "r²SCAN+rVV10", "program": "dft", "energy_above_hull_meV_per_atom": 112, "magnetic_order": "none"}, "notes_on_the_results": {"notes": ["The electrons' response keeps r²SCAN's own gap, which is about 1.3 eV on its k-mesh, though a mesh can miss the band edges. The cell is clamped, as above its acoustic resonances, so the part that a piezoelectric strain adds is left out.", "The product n³r is largest for about the same light and field as r."]}, "run_times": {"this_property": ["r²SCAN DFPT Raman tensors and χ⁽²⁾ with their ground state (8 atoms, 4×4×4 k-mesh, 7×7×7 k-mesh for the density and further k-points of its own for the field's response): 19 min on 16 vCPUs (Intel Xeon).", "r²SCAN+rVV10 finite-difference Γ-point phonons with their ground state (8 atoms, 100 k-points): 2.6 min on 16 vCPUs (AMD EPYC).", "r²SCAN DFPT permittivity and Born charges with their ground state (8 atoms, 100 k-points, further k-points of its own for the field's response): 3.1 min on 16 vCPUs (Intel Xeon).", "Together these used 6.5 vCPU-hours."]}}